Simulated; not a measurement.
{"formula": "Rb3Nb2AsSe11", "space_group": "Cc", "property": "relaxed structure and ground state", "method": {"name": "r²SCANh", "program": "dft", "in_general": "The crystal is relaxed with density functional theory in a plane-wave PAW code, using r²SCANh, a hybrid of r²SCAN with a tenth of exact exchange, with spin. DFT starts from a learned potential's guess (PET-MAD or PET-OMat) where that lies near the starting structure, and from the starting structure too where the guess goes far. A few collinear magnetic orders are tried wherever a moment survives, and the relaxation keeps the starting symmetry unless such an order lowers it. All this is at 0 K, for perfectly ordered crystals, without zero-point energy, spin–orbit coupling, a Hubbard U or long-range dispersion forces. Here r²SCAN relaxes each crystal first and searches its magnetic orders. r²SCANh then relaxes it again on a coarser k-mesh, and its energy is corrected to the usual mesh by the change that r²SCAN shows between the two. That leaves an error of about 2 meV per atom in an insulator, and up to 20 in a metal. Where both functionals give a crystal no moments and a gap of over 0.15 eV, and r²SCAN shows that the coarser mesh displaces its structure, that is corrected in the same way."}, "structure": {"cell": {"a": 15.243, "b": 13.564, "c": 10.158, "beta": 99.26}, "sites": [["Rb", "4a", 0, 0.0675, 0], ["Rb", "4a", 0.113, 0.4193, 0.7576], ["Rb", "4a", 0.2505, 0.076, 0.669], ["Nb", "4a", 0.1993, 0.2285, 0.2743], ["Nb", "4a", 0.3845, 0.2957, 0.0903], ["As", "4a", 0.4648, 0.1589, 0.8272], ["Se", "4a", 0.0324, 0.1666, 0.6758], ["Se", "4a", 0.0908, 0.3053, 0.0794], ["Se", "4a", 0.1172, 0.3419, 0.4284], ["Se", "4a", 0.1329, 0.0818, 0.331], ["Se", "4a", 0.2056, 0.2056, 0.0196], ["Se", "4a", 0.2983, 0.4575, 0.0263], ["Se", "4a", 0.3043, 0.4037, 0.2458], ["Se", "4a", 0.3267, 0.2541, 0.4767], ["Se", "4a", 0.3668, 0.167, 0.2952], ["Se", "4a", 0.3983, 0.3165, 0.8363], ["Se", "4a", 0.3988, 0.1053, 0.0169]], "relaxed_in": "r²SCANh", "starting_structure": "a measured one from the Crystallography Open Database", "before_relaxation": {"space_group": "Cc", "cell": {"a": 15.111, "b": 13.242, "c": 10.041, "beta": 99.77}, "sites": [["Rb", "4a", 0, 0.0679, 0], ["Rb", "4a", 0.1149, 0.4234, 0.7541], ["Rb", "4a", 0.2502, 0.0785, 0.6734], ["Nb", "4a", 0.2013, 0.2259, 0.2726], ["Nb", "4a", 0.3851, 0.2929, 0.0881], ["As", "4a", 0.4683, 0.157, 0.822], ["Se", "4a", 0.0344, 0.1689, 0.6731], ["Se", "4a", 0.0906, 0.3072, 0.0764], ["Se", "4a", 0.1208, 0.3407, 0.4305], ["Se", "4a", 0.131, 0.0796, 0.3308], ["Se", "4a", 0.2054, 0.2043, 0.0143], ["Se", "4a", 0.2986, 0.4602, 0.025], ["Se", "4a", 0.3064, 0.4039, 0.2467], ["Se", "4a", 0.3319, 0.2492, 0.4788], ["Se", "4a", 0.3697, 0.1599, 0.2932], ["Se", "4a", 0.3976, 0.3171, 0.8299], ["Se", "4a", 0.4001, 0.0993, 0.0108]]}}, "values": {"volume_Å3_per_atom": 30.48, "density_g_per_cm3": 4.44, "formation_energy_eV_per_atom": -0.901, "band_gap_eV": 2.02, "least_direct_gap_eV": 2.1, "magnetic_order": "none"}, "measured": ["Measured at an unlisted temperature: a = 15.111 Å, b = 13.242 Å, c = 10.041 Å and β = 99.77° (Do and Kanatzidis, Journal of Alloys and Compounds 381, 41, 2004; COD 1536471). The relaxed volume is 4.7% larger. In the measured cell, the relaxed fractional coordinates put every atom within 0.10 Å of its measured place."], "notes_on_the_results": {"notes": ["Relaxed Rb₃Nb₂AsSe₁₁: space group Cc, 34 atoms in the primitive cell, 30.48 Å³ per atom, 4.44 g/cm³", "Neighbours: Rb1 has 11 Se at 3.47 to 4.27 Å and 2 Nb at 4.25 and 4.36 Å [1 more Se at 4.48 Å]. Rb2 has 10 Se at 3.52 to 4.14 Å and 1 As at 4.08 Å [1 more Se at 4.29 Å]. Rb3 has 10 Se at 3.39 to 4.17 Å and 1 As at 3.58 Å [2 more Se at 4.61 to 4.64 Å]. Nb1 has 7 Se at 2.35 to 2.91 Å [distorted NbSe₇ pentagonal bipyramid]. Nb2 has 7 Se at 2.34 to 2.97 Å [distorted NbSe₇ pentagonal bipyramid]. As has 3 Se (1 at 2.37, 1 at 2.38 and 1 at 2.42 Å) and 2 Rb at 3.58 and 4.08 Å. Se1 and Se4 have 1 Nb at 2.34 to 2.35 Å and 4 Rb at 3.39 to 3.69 Å. Se2 has 1 Se at 2.37 Å, 1 Nb at 2.58 Å (Se–Se–Nb 64°) and 3 Rb (1 at 3.55, 1 at 3.68 and 1 at 4.14 Å). Se3 has 1 As at 2.38 Å, 1 Nb at 2.65 Å (As–Se–Nb 105°) and 2 Rb at 3.52 and 3.67 Å. Se5 has 1 Se at 2.37 Å, 2 Nb at 2.62 and 2.97 Å and 4 Rb (1 at 3.63, 1 at 4.03 and 2 at 4.13 Å). Se6 and Se8 have 1 Se at 2.33 to 2.35 Å, 1 Nb at 2.59 to 2.61 Å (Se–Se–Nb 64 to 65°) and 2 Rb at 3.42 to 3.64 Å. Se7 and Se9 have 1 Se at 2.33 to 2.35 Å, 2 Nb at 2.60 to 2.91 Å and 2 Rb at 3.64 to 4.01 Å. Se10 and Se11 have 1 As at 2.37 to 2.42 Å, 1 Nb at 2.64 to 2.71 Å (As–Se–Nb 90 to 92°) and 3 Rb at 3.77 to 4.27 Å. The shortest Nb–Nb distance is 3.74 Å.", "Formation energy: −0.901 eV per atom, from bcc Rb (space group Im-3m), bcc Nb (space group Im-3m), grey As (space group R-3m) and trigonal Se (space group P3_121).", "Magnetism: no moments.", "r²SCAN had relaxed the crystal to 30.54 Å³ per atom.", "Band gap (r²SCANh): 2.02 eV, indirect, from Γ to a point near k = (0.89, 0, −0.56). The least direct gap is 2.10 eV, at a point near k = (0.74, 0, 0.41). On this structure r²SCAN's gap is 1.50 eV, and its least direct gap is 1.57 eV. Here k is in the reciprocal axes of the conventional cell."]}, "run_times": {"this_calculation": ["The learned potential PET-MAD, first guess at the structure, which DFT may not use (34 atoms): 11 s on 4 vCPUs (AMD EPYC).", "r²SCAN single point, 3 runs (34 atoms): from 24 s (12 k-points, spin-polarised) to 31 s (48 k-points) on 16 vCPUs (AMD EPYC), summing to 84 s.", "r²SCAN single point (34 atoms, 9 k-points): 46 s on 4 vCPUs (AMD EPYC).", "r²SCAN relaxation (34 atoms, 12 k-points, 8 steps): 42 s on 16 vCPUs (AMD EPYC).", "r²SCANh relaxation (34 atoms, 9 k-points, 8 steps): 2.2 min on 32 vCPUs (AMD EPYC).", "r²SCAN single point with band energies, 3 runs (34 atoms, 12 k-points): from 38 s (bands at 15 k-points) to 2.1 min (bands at 21 k-points) on 16 vCPUs, summing to 3.7 min.", "r²SCANh single point with band energies (34 atoms, 9 k-points, bands at 2 k-points): 2.0 min on 32 vCPUs (Intel Xeon).", "Together these used 3.9 vCPU-hours."]}}